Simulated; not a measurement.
{"formula": "TlCdCo2Cl8", "space_group": "P-1", "property": "orbital make-up of the electronic states", "method": {"name": "r²SCAN+U+rVV10 (U = 2.3 eV on Co), with Löwdin's projections of the states", "program": "our DFT code", "known_error": "In our tests on eleven compounds of Cr to Ni, VASP's U, which acts on other orbitals than our DFT code's, gave the d states 1 to 9 points more of the valence edge, in one made the lowest empty state another band's, and moved the d states' centre up by up to 0.4 eV and the anion's p down by up to 0.6 in the five where those were compared, while another choice of orbitals often changes a share by 10 to 60% of itself."}, "notes": ["Our DFT code projects the states on free atoms' orbitals, made orthogonal by Löwdin's method, and our own script averages over energy, so counts and shares are approximate.", "A shell's centre is the mean energy of the middle 80% of its filled states, over all its element's atoms, and its marks are the means around their 10% and 90% points. Its count includes its share of the bonds, so a formally empty shell has one too.", "In our tests against measurement (in arXiv:1505.05245 and arXiv:2007.11150), r²SCAN put the d states of Zn and Cd 1.6 to 3.2 eV too high.", "Energies are from the valence-band top, and states are counted down to −12 eV, or −17 for Tl 6s, Tl 6p, Cd 4d and Cl 3p. A shell may have gaps between its marks, so its centre is a mean and needn't be a level. Weight in a distant band can pull a mark far out, and the centre too.", "The U lowers the filled states of the shell that it acts on and raises the empty ones, so these figures depend on its size.", "The shares of the highest filled and the lowest empty state are means over any states that are degenerate with them. Those within 0.3 eV can differ, since a flatter band nearby can outweigh that state.", "The rest of the states lies in shells that aren't named, such as most elements' outer s, or in no orbital, as between the atoms. Most metals' empty p shells aren't projected on, so their neighbours' counts and shares take in part of that weight.", "These states are calculated without spin–orbit coupling, which would split Tl 6p.", "The remaining notes are on the crystal's structure and ground state.", "In our tests on five chlorides and bromides, the gap in r²SCAN with a U was up to 1.5 eV too narrow.", "r²SCAN+U+rVV10 can choose the wrong magnetic order, or give one to a crystal that really has none."], "caution": "The crystal's structure or ground state is in some doubt; see the notes after the results.", "structure": {"cell": {"a": 6.212, "b": 6.274, "c": 9.422, "alpha": 71.56, "beta": 72.24, "gamma": 60.49}, "sites": [["Tl", "1a", 0, 0, 0], ["Cd", "1h", 0.5, 0.5, 0.5], ["Co", "2i", 0.2513, 0.2435, 0.2514], ["Cl", "2i", 0.1125, 0.7858, 0.676], ["Cl", "2i", 0.2066, 0.575, 0.3223], ["Cl", "2i", 0.3483, 0.3058, 0.0015], ["Cl", "2i", 0.4278, 0.1136, 0.6676]], "relaxed_in": "r²SCAN+U+rVV10 (U = 2.3 eV on Co)", "starting_structure": "a calculated one from the Alexandria database"}, "values": {"filled_shells": {"Tl 6s": {"electrons_per_atom": 2.0, "centre_eV": -3.09, "lower_mark_eV": -4.4, "upper_mark_eV": -0.9}, "Tl 6p": {"electrons_per_atom": 0.7, "centre_eV": null, "lower_mark_eV": null, "upper_mark_eV": -1.0}, "Cd 4d": {"electrons_per_atom": 10.0, "centre_eV": -7.02, "lower_mark_eV": -7.2, "upper_mark_eV": -6.4}, "Co 3d": {"electrons_per_atom": 7.1, "centre_eV": -3.48, "lower_mark_eV": -5.2, "upper_mark_eV": -0.6}, "Cl 3p": {"electrons_per_atom": 5.5, "centre_eV": -1.92, "lower_mark_eV": -4.0, "upper_mark_eV": -0.6}}, "shares_within_0.3_eV_of_the_valence_band_top_percent": {"Cl 3p": 60, "Co 3d": 36, "Tl 6s": 2, "Tl 6p": 1, "Cd 4d": 1, "the rest": 1}, "shares_within_0.3_eV_of_the_conduction_band_bottom_percent": {"Cl 3p": 57, "Co 3d": 41, "Tl 6s": 1, "Tl 6p": 1, "the rest": 1}, "shares_of_the_highest_filled_state_percent": {"Cl 3p": 54, "Co 3d": 45, "the rest": 1}, "shares_of_the_lowest_empty_state_percent": {"Cl 3p": 51, "Co 3d": 47, "Tl 6p": 1, "the rest": 1}}, "ground_state": {"method": "r²SCAN+U+rVV10", "program": "our DFT code", "energy_above_hull_meV_per_atom": 129, "magnetic_order": "antiferromagnetic", "kind_of_order_is_decided_in_this_method": false}, "notes_on_the_results": {"notes": ["Part of Tl 6p lies far down, among the s bands, which pull its lower mark down to −14.5 eV, and can pull its centre too, which comes out at −4.98 eV, so neither is given as a value.", "The remaining notes are on the crystal's structure and ground state.", "The crystal's relaxation began in space group R-3 with 12 atoms in the primitive cell, and didn't keep that symmetry.", "The magnetic order is undecided, since the lowest states are too close to rank with confidence.", "The electrons with a U may settle in several states, and this is the lowest that a search found in this cell."]}, "run_times": {"this_property": ["Our DFT code, r²SCAN+U+rVV10 single point with density of states (24 atoms, 96 k-points, 420-point k-mesh for the density of states, spin-polarised): 8.0 min on 16 vCPUs (Intel Xeon)."]}}